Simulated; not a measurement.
{"material": "I4₁/amd TiO₂(101) on Fm-3m Ag(111)", "what": "A dielectric film's permittivity, and the inverse capacitance of its ideal interface, calculated in r²SCAN+rVV10", "check_against_measurements": "The interface capacitance from this method failed its check against measurements, so it is only an ideal, abrupt interface's and shouldn't be taken for a real device's. On six measured capacitors it did worse than guessing, being about 60 m²/F too low for two of amorphous Al₂O₃, for which sapphire stood in, and from 7 too low to 9 too high for the others. The permittivities were far better than guessing, but also missed the bars that were set beforehand: the static one through a few crystals with soft modes, and the electronic one narrowly.", "cell": {"method": "Both lattices are from r²SCAN+rVV10 in VASP, and the electrode is strained to fit the film. This is the pair's smallest fit, whose faces needn't be those that would grow. The learned potential PET-MAD, with D3's dispersion, relaxed 32 placings and chose the endings and how the two lie. r²SCAN+rVV10 in our DFT code then relaxed the stack to 0.01 eV/Å, within any symmetry that it nearly had, and with the electrode's last 3 Å held where that potential left it. The DFT runs have no spin. It wasn't searched for unstable modes, and nothing tests whether the two would react.", "film": {"bulk_lattice_lengths_A": [3.785, 3.785, 9.516], "atoms": 108, "thickness_between_outer_atoms_A": 19.8, "plane_at_the_interface_before_relaxing": "3 O"}, "electrode": {"bulk_lattice_lengths_A": [4.083, 4.083, 4.083], "atoms": 40, "thickness_between_outer_atoms_A": 9.4, "plane_at_the_interface_before_relaxing": "8 Ag", "strain_in_the_plane": "+2.4% and −1.7%"}, "shortest_distance_across": "2.30 Å, from the electrode's Ag to the film's O"}, "with_frozen_ions": {"method": "r²SCAN+rVV10, with electrons and then holes drawn in by a charged sheet over the film. The ions are frozen.", "program": "our DFT code", "no_value": "The gate changed the filling of the film's own levels by more than our limit, which is 2% of the added carriers, with both electrons and holes. That says nothing of a real stack's leakage, since this functional's gaps are too narrow and the levels may belong to the film's cut faces."}, "bulk_crystal": {"method": "The dielectric response of the film's bulk crystal in r²SCAN+rVV10, along the film's normal, at 0 K and in a fixed cell", "program": "our DFT code", "known_error": "Against measurements, the electronic value was 5% too high on average (41 crystals). The static one was a median of 5% off (43), but up to 60% too high where a mode is soft, and over three times too high in rutile.", "pressure_at_this_lattice_GPa": -1.0, "static_permittivity": 54.2, "electronic_permittivity": 6.12}, "structure": {"about": "As relaxed above. The first 108 atoms are the film's.", "cell_in_the_plane_A": [[-5.678, -5.121], [5.678, -5.121]], "symbols": "O Ti O O Ti O O Ti O O Ti O O Ti O O Ti O O Ti O O Ti O O Ti O O Ti O O Ti O O Ti O O Ti O O Ti O O Ti O O Ti O O Ti O O Ti O O Ti O O Ti O O Ti O O Ti O O Ti O O Ti O O Ti O O Ti O O Ti O O Ti O O Ti O O Ti O O Ti O O Ti O O Ti O O Ti O O Ti O O Ti O Ag Ag Ag Ag Ag Ag Ag Ag Ag Ag Ag Ag Ag Ag Ag Ag Ag Ag Ag Ag Ag Ag Ag Ag Ag Ag Ag Ag Ag Ag Ag Ag Ag Ag Ag Ag Ag Ag Ag Ag", "positions_A": "-1.90 -3.99 37.37; -1.90 -2.39 36.50; -0.01 -1.89 36.72; 3.78 -5.55 35.97; -0.01 -0.05 35.96; -1.90 -3.34 35.00; -0.01 -0.47 33.92; -1.90 -3.84 33.07; -0.01 -3.44 32.99; -1.90 -1.94 32.44; -0.01 -1.57 32.37; -1.90 -4.89 31.53; -0.01 -1.96 30.41; -0.01 -0.16 29.61; -0.01 -4.90 29.50; -1.90 -3.42 28.94; -0.01 -3.04 28.84; -0.01 -1.23 28.04; -0.01 -3.42 26.90; -0.01 -1.60 26.13; 3.78 -6.36 26.00; -1.90 -4.87 25.44; -0.01 -4.49 25.35; -0.01 -2.68 24.53; -0.01 -4.88 23.41; -0.01 -3.06 22.63; -1.90 -2.71 22.49; -0.01 -1.21 21.94; 3.78 -5.94 21.88; -0.01 -4.18 21.02; 3.77 -6.42 19.94; -0.01 -4.54 19.08; -1.91 -4.18 18.96; -0.01 -2.73 18.23; -1.91 -2.23 18.42; 3.78 -5.71 17.58; 1.88 -3.99 37.37; 1.88 -2.39 36.50; -1.90 -7.01 36.72; -3.79 -5.55 35.97; -1.90 -5.17 35.96; 1.88 -3.34 35.00; -1.90 -5.59 33.92; 1.88 -3.84 33.07; 3.78 -3.44 32.99; 1.88 -1.94 32.44; -1.90 -6.69 32.37; 1.88 -4.89 31.53; -1.90 -7.08 30.41; -1.90 -5.28 29.61; 3.78 -4.90 29.50; 1.88 -3.42 28.94; -1.90 -8.16 28.84; -1.90 -6.35 28.04; 3.78 -3.42 26.90; -1.90 -6.72 26.13; -3.79 -6.35 26.00; 1.88 -4.87 25.44; 3.78 -4.49 25.35; -1.90 -7.80 24.53; 3.78 -4.88 23.41; -1.90 -8.18 22.63; 1.88 -2.71 22.49; -1.90 -6.33 21.94; -3.79 -5.93 21.87; 3.78 -4.18 21.02; -3.79 -6.41 19.92; 3.78 -4.54 19.08; 1.88 -4.17 18.96; -1.90 -7.85 18.23; 1.88 -2.23 18.40; -3.79 -5.72 17.54; -0.01 -9.11 37.37; -0.01 -7.52 36.50; 1.88 -7.01 36.72; -0.01 -5.55 35.97; 1.88 -5.18 35.96; -0.01 -8.46 35.00; 1.88 -5.59 33.92; -0.01 -8.96 33.07; -3.79 -3.44 32.99; -0.01 -7.06 32.44; 1.88 -6.69 32.37; -0.01 -10.01 31.53; 1.88 -7.08 30.41; 1.88 -5.28 29.61; -3.79 -4.90 29.50; -0.01 -8.54 28.94; 1.88 -8.16 28.84; 1.88 -6.35 28.04; -3.79 -3.42 26.90; 1.88 -6.72 26.13; -0.01 -6.36 26.00; -0.01 -9.99 25.44; -3.79 -4.49 25.35; 1.88 -7.81 24.53; -3.79 -4.88 23.40; 1.88 -8.18 22.62; -0.01 -7.83 22.49; 1.88 -6.33 21.95; -0.01 -5.94 21.88; -3.79 -4.18 21.01; 0.00 -6.42 19.94; -3.79 -4.55 19.06; 0.00 -9.30 18.96; 1.88 -7.86 18.19; -0.01 -7.35 18.42; -0.01 -5.71 17.58; 1.88 -4.64 6.00; 1.88 -2.97 8.35; 3.30 -3.87 10.70; 1.88 -4.79 13.01; 1.88 -3.11 15.27; 0.46 -7.20 6.00; 0.46 -5.53 8.35; 1.88 -6.44 10.68; 0.47 -7.33 13.03; 0.47 -5.66 15.33; 4.72 -4.64 6.00; -0.96 -8.09 8.35; 0.46 -8.99 10.70; 4.73 -4.78 13.03; -0.96 -8.22 15.33; 3.30 -7.20 6.00; 3.30 -5.53 8.35; -0.96 -1.31 10.68; -2.38 -2.21 13.03; 3.30 -5.66 15.33; -3.79 -4.64 6.00; 1.88 -8.09 8.35; -2.37 -3.87 10.70; -3.79 -4.77 13.05; 1.88 -8.21 15.39; 0.46 -2.08 6.00; 0.46 -0.41 8.35; -3.79 -6.42 10.68; 0.46 -2.19 13.01; 0.46 -0.53 15.39; -0.96 -4.64 6.00; -0.96 -2.97 8.35; 0.46 -3.87 10.70; -0.96 -4.78 13.03; -0.95 -3.10 15.33; -2.37 -7.20 6.00; -2.37 -5.53 8.35; -0.95 -6.43 10.68; -2.37 -7.31 13.01; -2.37 -5.65 15.39"}, "run_times": ["structure search with the learned potential PET-MAD and D3 (148 atoms): 364 s on 16 vCPUs (AMD EPYC).", "r²SCAN+rVV10 relaxation of the stack in our DFT code (148 atoms): 638 s on 16 vCPUs (AMD EPYC).", "r²SCAN+rVV10 gating of the stack with frozen ions in our DFT code, 2 runs (148 atoms): 378 to 472 s each on 32 vCPUs (AMD EPYC).", "r²SCAN+rVV10 dielectric response of the bulk crystal in our DFT code (6 atoms): 31 s on 16 vCPUs (AMD EPYC)."]}